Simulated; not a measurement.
{"formula": "FePdTeO6", "space_group": "P4_2nm", "property": "piezoelectric response", "method": {"name": "PBEsol+U (U = 3.5 eV on Fe and 3.5 eV on Pd), from the Berry phases and stresses of strained cells, the Born charges and the vibrations at Γ, at 0 K, in its magnetic order and averaged over that order's domains", "program": "dft", "known_error": "In our tests of r²SCAN on three crystals like wurtzite, d₃₃ was 2 to 20% from the measured one, and a soft crystal's coefficients, or those whose electrons' and atoms' parts largely cancel, can be much further off; none of those tests was on a magnet or was in PBEsol+U."}, "notes": ["The coefficients are the independent ones of one structural domain, in Voigt's notation, with x along a and y in the plane of a and b. e is for a held strain, and d for a free crystal. Both change sign in the inverted crystal.", "The values leave out spin–orbit coupling.", "The remaining notes are on the crystal's structure and ground state.", "r²SCAN+U can choose the wrong magnetic order, or give one to a crystal that really has none."], "caution": "The crystal's structure or ground state is in some doubt; see the notes after the results.", "values": {"largest_longitudinal_e_C_per_m2": 0.48, "largest_longitudinal_d_pC_per_N": 4.5, "largest_shear_d_pC_per_N": 6.7, "size_of_hydrostatic_d_pC_per_N": 2.1, "largest_longitudinal_g_mV_m_per_N": 25.2, "largest_thickness_coupling_k2_percent": 0.4, "largest_shear_thickness_coupling_k2_percent": 1.5, "largest_clamped_film_e31f_C_per_m2": 0.65, "largest_harvesting_figure_GPa": 2.3, "e_C_per_m2": {"e15": 0.24, "e31": 0.4, "e33": -0.48}, "d_pC_per_N": {"d15": 3.1, "d31": 3.3, "d33": -4.5}, "elastic_constants_GPa": {"C11": 198, "C12": 148, "C13": 166, "C33": 350, "C44": 77.0, "C66": 123}}, "structure": {"cell": {"a": 4.65, "c": 9.289}, "sites": [["Fe", "2a", 0, 0, 0], ["Pd", "2a", 0, 0, 0.331], ["Te", "2a", 0, 0, 0.6654], ["O", "4c", 0.1872, 0.1872, 0.8271], ["O", "4c", 0.1944, 0.1944, 0.508], ["O", "4c", 0.2044, 0.2044, 0.1592]], "relaxed_in": "r²SCAN+U (U = 2.5 eV on Fe)", "starting_structure": "a calculated one from the Alexandria database"}, "ground_state": {"method": "r²SCAN+U", "program": "dft", "energy_above_hull_meV_per_atom": 25, "magnetic_order": "ferrimagnetic"}, "notes_on_the_results": {"notes": ["In r²SCAN+U the gap is under 0.3 eV, so the crystal was relaxed again in PBEsol+U, with a U of 3.5 eV on Fe and 3.5 eV on Pd. These results are for that crystal, and the structure that is given is the one from which it began. The new cell is 0.1% larger, and its gap on the k-mesh is 0.38 eV. Part of any difference from a crystal whose values are in another functional is then the functional's.", "The longitudinal e is largest in size along c, at −0.48 C/m². Of that, −0.02 comes from the electrons with the atoms held, and −0.46 from the atoms' shifts, to which the vibration at 273 cm⁻¹ (50% Pd and 40% Fe, by kinetic energy) gives −0.24.", "A plate's most nearly longitudinal thickness vibration has a coupling k² of up to 0.4%, with the plate's normal along c. Along it, the static permittivity with the cell held is 19.7, and the stiffness against stretching is 350 GPa. A shear thickness vibration's k² is up to 1.5%, with the normal along (x, y, z) = (0.59, 0.00, 0.81). Its motion is along (x, y, z) = (0.87, 0.00, −0.50), with an e of 0.38 C/m² in size and a stiffness at zero field of 52.7 GPa. The static permittivity along that normal is 20.2.", "In a film that its substrate holds in the plane, the transverse coefficient e₃₁,f, which is the charge on its faces for a stretch in the plane, is up to 0.65 C/m² in size, with the film's normal along (x, y, z) = (0.24, 0.24, 0.94). With that normal, e₃₁,f is +0.65 C/m² for a stretch along (x, y, z) = (0.71, −0.71, 0.00), against +0.39 for one across that. Of the +0.65, +0.02 comes from the electrons with the atoms held, and +0.63 from the atoms' shifts, to which the vibration at 449 cm⁻¹ (80% O, by kinetic energy) gives +0.45. The harvesting figure e₃₁,f²/ε is up to 2.3 GPa, with the normal along (x, y, z) = (0.22, 0.22, 0.95), where the film's relative permittivity is 20.0.", "In size, the largest longitudinal d is 4.5 pC/N, along c. The largest voltage coefficient g of a plate with electrodes on its faces, which is d over the free crystal's permittivity, both along its normal, is 25.2 mV m/N, along c. The largest shear coefficient of any cut is 6.7 pC/N in size, with the field along any direction 32° from c, and the shear in a plane that contains the field. The hydrostatic coefficient, which is the polarisation that an equal pressure on all sides gives, is 2.1 pC/N in size. For a field along the polar axis, in whichever sense gives the larger result, the least of the three principal strain coefficients is −3.4 pC/N.", "The remaining notes are on the crystal's structure and ground state.", "A distortion to a lower symmetry strains the crystal by up to 1.3% and shifts atoms by up to 0.08 Å, which is averaged out in the structure that is given.", "The crystal has moments on Pd, which has no U, and in our tests on such compounds so narrow a gap in r²SCAN+U was typically a seventh of HSE06's."]}, "run_times": {"this_property": ["PBEsol+U single point, 6 runs (36 atoms, 24 k-points, spin-polarised): 51 to 90 s each on 4 vCPUs (Intel Xeon), summing to 7.4 min.", "PBEsol+U single point, 3 runs (spin-polarised): from 18 s (18 atoms, 180 k-points) to 59 s (36 atoms, 96 k-points) on 16 vCPUs, summing to 2.0 min.", "PBEsol+U search for the lowest filling of the orbitals (36 atoms, 8 k-points, spin-polarised, light settings): 2.0 min on 4 vCPUs (Intel Xeon).", "PBEsol+U relaxation (36 atoms, 48 k-points, spin-polarised, 7 steps): 1.8 min on 16 vCPUs (Intel Xeon).", "PBEsol+U single point with band energies, 3 runs (18 atoms, 180 k-points, spin-polarised): from 39 s (bands at 15 k-points) to 60 s (bands at 192 k-points) on 16 vCPUs (Intel Xeon), summing to 2.3 min.", "PBEsol+U DFPT Γ-point phonons, permittivity and Born charges with their ground state (18 atoms, 180 k-points, further k-points of its own for the field's response, spin-polarised): 9.4 min on 16 vCPUs (Intel Xeon).", "PBEsol+U single point with Berry-phase polarisation, 9 runs (18 atoms, 500 k-points, spin-polarised): 51 s to 1.7 min each on 16 vCPUs (Intel Xeon), summing to 12 min.", "Together these used 7.9 vCPU-hours."]}}